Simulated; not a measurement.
{"formula": "Ba2YCr3O7", "space_group": "Pmmm", "property": "magnetic ground state among collinear orders", "method": {"name": "r²SCAN+U (U = 1 eV on Cr)", "program": "dft", "known_error": "On oxides and halides with a U in our tests, it told rightly whether a magnet has a net moment or is an antiferromagnet in 158 of 184, missed measured ordered moments by 0.3 μB on average, and gave an order to 10 of 11 that really have none. Its competing phases and elements may have used any of our builds. Put on one zero, their energies agreed within 0.13 meV per atom in nine of ten, but about one magnetic run in fifty ended in another state."}, "notes": ["The moments are spins alone, and a site's is that within a sphere whose radius is about 0.4 of its atom's shortest bond.", "A label such as Cr1 counts that element's sites, in the structure's order.", "In our tests on oxides, the gap in r²SCAN with a U missed measured ones by 0.5 eV on average, and was about as often too wide as too narrow."], "caution": "Some of these results are doubtful; see the notes after them.", "values": {"magnetic_order": "antiferromagnetic", "kind_of_order_is_decided_in_this_method": true, "net_moment_μB_per_formula_unit": 0.0, "site_moments_μB": {"Cr1": [2.81, -2.81], "Cr2": [2.52, -2.52]}, "list_of_orders": [{"order": "the ground state's order (spins opposed in all of the Cr1–Cr1 pairs at 3.89 Å, all of the Cr2–Cr2 pairs at 3.89 Å, all of the Cr1–Cr1 pairs at 3.97 Å, all of the Cr2–Cr2 pairs at 3.97 Å and all of the Cr1–Cr2 pairs at 4.04 Å)", "energy_meV_per_magnetic_atom": -111}, {"order": "spins opposed in all of the Cr1–Cr1 pairs at 3.89 Å, all of the Cr2–Cr2 pairs at 3.89 Å, all of the Cr1–Cr1 pairs at 3.97 Å, all of the Cr2–Cr2 pairs at 3.97 Å and none of the Cr1–Cr2 pairs at 4.04 Å", "energy_meV_per_magnetic_atom": -95}, {"order": "spins opposed in all of the Cr1–Cr1 pairs at 3.89 Å, all of the Cr2–Cr2 pairs at 3.89 Å, none of the Cr1–Cr1 pairs at 3.97 Å, none of the Cr2–Cr2 pairs at 3.97 Å and all of the Cr1–Cr2 pairs at 4.04 Å", "energy_meV_per_magnetic_atom": -78}, {"order": "parallel spins", "energy_meV_per_magnetic_atom": 0}]}, "structure": {"cell": {"a": 3.884, "b": 3.96, "c": 11.391}, "sites": [["Ba", "2q", 0, 0, 0.3191], ["Y", "1a", 0, 0, 0], ["Cr", "1h", 0.5, 0.5, 0.5], ["Cr", "2t", 0.5, 0.5, 0.1471], ["O", "1d", 0.5, 0, 0.5], ["O", "2r", 0, 0.5, 0.1246], ["O", "2s", 0.5, 0, 0.125], ["O", "2t", 0.5, 0.5, 0.3233]], "relaxed_in": "r²SCAN+U (U = 1 eV on Cr)", "starting_structure": "a calculated one from the Materials Project"}, "ground_state": {"method": "r²SCAN+U", "program": "dft", "energy_above_hull_meV_per_atom": 54}, "notes_on_the_results": {"notes": ["By their coarse meshes of k-points, the list's energies can be several meV off.", "The lowest calculated mixture of competing phases rests on the fitted energy of Cr, with which that metal's compounds are usually off by 0.1 eV for each of its atoms, and seldom by over 0.3. Alloys and other metal-rich compounds of Cr are left out in r²SCAN+U, and one of them might lower the mixture.", "Spins are parallel out to 3.35 Å, and opposed in all of the Cr1–Cr1 pairs at 3.88 Å and in all of the Cr2–Cr2 pairs at 3.88 Å. The pairs that O bridges at over 140° are Cr–O–Cr at 3.88 to 4.02 Å (165 to 180°), all opposed.", "This is the lowest state found from 18 collinear starts. The list's distances and energies, per Cr, are from rougher runs with fewer k-points, on the structure relaxed from parallel spins. With the two compared states relaxed and with the full k-points, this state lies 124 meV per Cr below parallel spins. The list leaves out further states, from −67 up.", "The electrons with a U may settle in several states, and this is the lowest that a search found in this cell."]}}